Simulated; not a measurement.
{"formula": "BaCu2TiS4", "space_group": "I222", "property": "elastic stiffness", "method": {"name": "r²SCAN, from the stresses under small strains with the atoms relaxed, at 0 K", "program": "dft", "known_error": "In our tests of r²SCAN on semiconductors and insulators without moments, the bulk modulus was typically 6% from the measured one (167 crystals), and the shear modulus 4%, mostly too high (57)."}, "notes": ["The remaining notes are on the crystal's structure and ground state.", "r²SCAN puts Cu's and Ag's filled d levels too high, so such a compound's gap is typically 0.6 to 1.1 eV too narrow, and can close."], "caution": "Some of these results are doubtful; see the notes after them.", "values": {"bulk_modulus_GPa": null, "shear_modulus_GPa": null, "young_modulus_GPa": null, "poisson_ratio": null, "elastically_stable": null, "elastic_constants_GPa": null, "density_g_per_cm3": 3.96}, "structure": {"cell": {"a": 6.009, "b": 7.464, "c": 8.24}, "sites": [["Ba", "2a", 0, 0, 0], ["Cu", "4j", 0, 0.5, 0.1506], ["Ti", "2c", 0, 0, 0.5], ["S", "8k", 0.2117, 0.1751, 0.667]], "relaxed_in": "r²SCAN", "starting_structure": "a calculated one from the Alexandria database"}, "ground_state": {"method": "r²SCAN", "program": "dft", "energy_above_hull_meV_per_atom": 90, "magnetic_order": "none"}, "notes_on_the_results": {"notes": ["A strain of about 1% moves atoms by up to 0.85 Å, and that cell ends about 11 meV per atom below the relaxed crystal. So the crystal is unstable, or only a small barrier keeps it from a lower structure, and there are no reliable elastic constants. Atoms of the site Cu move furthest, one of them roughly along [110], under the strain ε₁ = −1%, ε₄ = −1.5% (x along a and y in the plane of a and b).", "A linear fit to the stresses all the same gives, in GPa, C₁₁ = 23.9, C₁₂ = 30.5, C₁₃ = −2.3, C₂₂ = 69.1, C₂₃ = 25.6, C₃₃ = 60.6, C₄₄ = −106, C₅₅ = −56.9, C₆₆ = 24.6 (atoms relaxed under strains of about 1%, x along a and y in the plane of a and b). By those the crystal would be mechanically unstable, but such a fit can't show that it is. These numbers may be far off, and don't count as results.", "That fit includes the lower structure's stress, so its numbers aren't this crystal's.", "The remaining notes are on the crystal's structure and ground state.", "The crystal lies 90 meV per atom above another structure of this formula, one from our own calculations in space group Ama2."]}, "run_times": {"this_property": ["r²SCAN relaxation in a fixed cell for the elastic constants, 6 runs (8 atoms, 320 k-points): from 34 s (5 steps) to 72 s (11 steps) on 16 vCPUs (AMD EPYC), summing to 5.3 min."]}}